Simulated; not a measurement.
{"formula": "LaRh3GeB", "space_group": "Cmcm", "property": "orbital make-up of the electronic states", "method": {"name": "r²SCAN, with Löwdin's projections of the states", "program": "our DFT code", "known_error": "In our tests on 61 crystals, our DFT code and VASP agreed within 0.05 eV on a centre and 1 point on a share nine times in ten, but another choice of orbitals often changes a share by 10 to 60% of itself, and typically moves a centre by 0.1 eV, or by 0.3 for an early metal's d and 0.7 for a metal's p."}, "notes": ["Our DFT code projects the states on free atoms' orbitals, made orthogonal by Löwdin's method, and our own script averages over energy, so counts and shares are approximate.", "A shell's centre is the mean energy of the middle 80% of its filled states, over all its element's atoms, and its marks are the means around their 10% and 90% points. Its count includes its share of the bonds, so a formally empty shell has one too.", "Energies are from the Fermi level, and states are counted down to −12 eV, or −17 for La 5d, Ge 4s, Ge 4p and B 2p. A shell may have gaps between its marks, so its centre is a mean and needn't be a level. Weight in a distant band can pull a mark far out, and the centre too.", "Densities of states are of both spins, and are converged to about 5%, except beside narrow peaks and in dips. Those at the Fermi level are averaged over about 0.1 eV, so beside a steep edge they take in its tail.", "The rest of the states lies in shells that aren't named, such as most elements' outer s, or in no orbital, as between the atoms. Most metals' empty p shells aren't projected on, so their neighbours' counts and shares take in part of that weight.", "The d shell of La is wide enough to take in part of the neighbours' states, so its weight in the filled states and at the Fermi level can be too high.", "The f shell of La is empty in the free atom, so its count is mixed in from other states, and its weight in the filled states and at the Fermi level depends much on the projection."], "structure": {"cell": {"a": 5.755, "b": 12.303, "c": 5.783}, "sites": [["La", "4c", 0, 0.2462, 0.25], ["Rh", "4c", 0, 0.6931, 0.25], ["Rh", "8e", 0.2543, 0, 0], ["Ge", "4c", 0, 0.8882, 0.25], ["B", "4c", 0, 0.5253, 0.25]], "relaxed_in": "r²SCAN", "starting_structure": "a calculated one from the Alexandria database"}, "values": {"filled_shells": {"La 5d": {"electrons_per_atom": 1.9, "centre_eV": -2.69, "lower_mark_eV": -6.2, "upper_mark_eV": -0.9}, "La 4f": {"electrons_per_atom": 0.2, "centre_eV": -1.78, "lower_mark_eV": -3.6, "upper_mark_eV": -0.6}, "Rh 4d": {"electrons_per_atom": 8.3, "centre_eV": -2.85, "lower_mark_eV": -5.5, "upper_mark_eV": -1.2}, "Ge 4s": {"electrons_per_atom": 1.4, "centre_eV": -9.4, "lower_mark_eV": -10.2, "upper_mark_eV": -5.5}, "Ge 4p": {"electrons_per_atom": 2.7, "centre_eV": -3.59, "lower_mark_eV": -5.5, "upper_mark_eV": -1.1}, "B 2p": {"electrons_per_atom": 2.3, "centre_eV": -4.61, "lower_mark_eV": -6.0, "upper_mark_eV": -1.5}}, "states_at_the_fermi_level_per_eV_per_atom": 0.28, "mean_states_per_eV_per_atom_in_ranges_from_the_fermi_level": {"−1.5 to 0 eV": 0.64, "−0.3 to 0 eV": 0.32, "0 to 0.3 eV": 0.3, "0 to 1.5 eV": 0.47}, "shares_at_the_fermi_level_percent": {"Rh 4d": 40, "La 5d": 18, "Ge 4p": 15, "B 2p": 10, "La 4f": 3, "Ge 4s": 1, "the rest": 13}, "states_at_the_fermi_level_per_eV_per_atom_of_its_element": {"La 5d": 0.31, "La 4f": 0.052, "Rh 4d": 0.23, "Ge 4s": 0.013, "Ge 4p": 0.26, "B 2p": 0.16}}, "ground_state": {"method": "r²SCAN", "program": "our DFT code", "energy_above_hull_meV_per_atom": 48, "magnetic_order": "none"}, "notes_on_the_results": {"notes": ["Within 1.5 eV of the Fermi level the density of states, per eV and atom and averaged over about 0.1 eV, is highest (1.56) at −1.45 eV. Within 1.5 eV of the Fermi level it is lowest (0.17) at −0.65 eV."]}, "run_times": {"this_property": ["Our DFT code, r²SCAN single point with density of states (12 atoms, 294 k-points, 2,028-point k-mesh for the density of states): 28 s on 16 vCPUs (AMD EPYC)."]}}